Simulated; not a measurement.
{"formula": "Li3BO3", "space_group": "P2_1/c", "property": "relaxed structure and ground state", "method": {"name": "r²SCAN+rVV10", "program": "dft", "in_general": "The crystal is relaxed with density functional theory in a plane-wave PAW code, using r²SCAN+rVV10, with spin. That is r²SCAN, a meta-GGA functional, with the nonlocal rVV10 term for dispersion forces. DFT starts from a learned potential's guess (PET-MAD or PET-OMat) where that lies near the starting structure, and from the starting structure too where the guess goes far. A few collinear magnetic orders are tried wherever a moment survives, and the relaxation keeps the starting symmetry unless such an order lowers it. All this is at 0 K, for perfectly ordered crystals, without zero-point energy, spin–orbit coupling or a Hubbard U."}, "structure": {"cell": {"a": 3.22, "b": 9.125, "c": 8.248, "beta": 100.81}, "sites": [["Li", "4e", 0.0079, 0.2331, 0.4826], ["Li", "4e", 0.2235, 0.0232, 0.8879], ["Li", "4e", 0.4084, 0.5727, 0.8672], ["B", "4e", 0.3021, 0.1861, 0.246], ["O", "4e", 0.1339, 0.1735, 0.7219], ["O", "4e", 0.2735, 0.0935, 0.1115], ["O", "4e", 0.4737, 0.1374, 0.4018]], "relaxed_in": "r²SCAN+rVV10", "starting_structure": "a measured one from the Crystallography Open Database", "before_relaxation": {"space_group": "P2_1/c", "cell": {"a": 3.265, "b": 9.18, "c": 8.316, "beta": 101.05}, "sites": [["Li", "4e", 0.0066, 0.233, 0.4825], ["Li", "4e", 0.229, 0.0229, 0.887], ["Li", "4e", 0.4068, 0.5712, 0.8669], ["B", "4e", 0.302, 0.1859, 0.246], ["O", "4e", 0.1388, 0.1751, 0.7218], ["O", "4e", 0.2755, 0.0936, 0.1138], ["O", "4e", 0.4744, 0.1388, 0.4004]]}}, "values": {"volume_Å3_per_atom": 8.5, "density_g_per_cm3": 2.22, "formation_energy_eV_per_atom": -2.444, "cohesive_energy_eV_per_atom": 5.26, "band_gap_eV": 6.13, "least_direct_gap_eV": 6.13, "magnetic_order": "none"}, "measured": ["Measured at an unlisted temperature: a = 3.265 Å, b = 9.180 Å, c = 8.316 Å and β = 101.05° (Stewner, Acta Crystallographica B 27, 904, 1971; COD 2106065). The relaxed volume is 2.7% smaller. In the measured cell, the relaxed fractional coordinates put every atom within 0.03 Å of its measured place."], "notes_on_the_results": {"notes": ["Relaxed Li₃BO₃: space group P2_1/c, 28 atoms in the primitive cell, 8.50 Å³ per atom, 2.22 g/cm³", "Neighbours: Li1 has 5 O (4 at 1.93 to 2.01 and 1 at 2.42 Å). Li2 has 4 O (2 at 1.92, 1 at 1.93 and 1 at 1.94 Å) [LiO₄ tetrahedron, angles 96 to 115°]. Li3 has 4 O (1 at 1.94, 1 at 1.96 and 2 at 1.99 Å) [LiO₄, with angles of 99 to 125°; 1 more O at 2.57 Å]. B has 3 O (1 at 1.37, 1 at 1.38 and 1 at 1.39 Å). O1 has 1 B at 1.39 Å and 5 Li (4 at 1.92 to 2.01 and 1 at 2.42 Å). O2 and O3 have 1 B at 1.37 to 1.38 Å and 4 Li at 1.92 to 2.01 Å. The shortest Li–B distance is 2.32 Å and Li–Li 2.35 Å.", "Formation energy: −2.444 eV per atom, from bcc Li (space group Im-3m), α-rhombohedral B (space group R-3m) and O₂ molecules.", "Magnetism: no moments survive from a start with parallel spins.", "Band gap (r²SCAN+rVV10): 6.13 eV, direct, at Γ. The valence bands are as high at a point near k = (0.07, 0, 0.02), to within 0.01 eV. Here k is in the reciprocal axes of the conventional cell."]}, "run_times": {"this_calculation": ["The learned potential PET-MAD, first guess at the structure, which DFT may not use (28 atoms): 15 s on 4 vCPUs (Intel Xeon).", "r²SCAN+rVV10 single point, 2 runs (28 atoms): 5 s (48 k-points, spin-polarised) and 6 s (180 k-points) on 16 vCPUs (AMD EPYC).", "r²SCAN+rVV10 relaxation (28 atoms, 48 k-points, 6 steps): 9 s on 16 vCPUs (Intel Xeon).", "r²SCAN+rVV10 single point with band energies, 2 runs (28 atoms, 48 k-points): 6 s (bands at 106 k-points) and 11 s (bands at 15 k-points) on 16 vCPUs.", "Together these used 11 vCPU-minutes."]}}